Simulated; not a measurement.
{"material": "amorphous SiO₂/largely crystalline HfO₂ with an oxide layer of 50% Ce and 50% Dy", "family": "dipole layers between amorphous silica and largely crystalline hafnia", "design": {"dopant": "Ce", "codopant": "Dy", "share": 50}, "added_cations_1e14_per_cm2": {"Ce": 3.63, "Dy": 3.63}, "method": "Learned potentials made this structure. NEP89 quenched the two films, and PET-MAD relaxed them, and then, with every mass set to 25 u, melted the middle of the stack at 5000 K, held it at 3200 K for 4.5 ps, cooled it to 1400 K in 9 ps and then to 100 K, and relaxed it. r²SCAN in our DFT code at 500 eV (PAW, Γ point, dipole correction) then relaxed it for up to 12 steps, towards 0.12 eV/Å. Atoms tagged 0 stayed where the potentials put them, and those tagged 2 moved as one body. The undoped stacks' and crystalline oxides' values were calculated beforehand in our DFT code, with the same PAW files. A threshold shift is the vacuum step of a blank, which is the same stack with a layer of HfO₂, less this stack's. The learned potential is poor for open 4f shells, so it melted Y in place of Dy, and only the DFT relaxation tells the two apart. There Dy is trivalent, with its 4f electrons held in the core, so their levels are left out of the gap.", "check_against_measurements": "This method missed its check: for six elements, differences between mean shifts were 0.32 V off, where 0.25 was allowed and predicting no change gives 0.44. That supports a large change's direction, and not its size. The other quantities are unchecked. No measured shift was compared for Ce. Measured with Dy alone, in other stacks: about −0.25 V from a 1 nm cap, of which an unknown share reached the interface (Van Elshocht et al., Journal of Vacuum Science and Technology B 27, 209, 2009).", "limits": "There is no silicon channel, gate metal or fixed charge, and the layer was put at the interface by hand. The potentials have no explicit long-range electrostatics. PET-MAD's energies favour large dipoles more than r²SCAN's do, so it probably exaggerates differences between layers. The slab's free faces can set its gap. The melt's height is fixed by an assumed volume for each oxide, which the added thickness mostly repeats.", "note": "This is one small glass. Its step scatters from glass to glass by 0.6 to 1.2 V, depending on the layer, so only the mean of many is a prediction. A state's shares are as our DFT code divides it among the atoms, and another division would give other shares.", "caution": "Some of these results are doubtful; see the notes after them.", "zero_of_the_shifts": "The blank only adds HfO₂ to HfO₂, which should shift nothing, yet its vacuum step lies 0.26 ± 0.05 V from that of the stack with no layer, for an unknown cause. So the zero of these shifts is unsure by about that much, and those from the blank were mostly more negative than the measured ones.", "threshold_shift_of_all_cells_V": {"mean": -0.493, "standard_error": 0.064, "cells": 121, "mean_from_the_stack_with_no_layer": -0.224}, "r2SCAN": {"vacuum_step_hafnia_less_silica_eV": -1.541, "slab_gap_eV": 1.45, "highest_filled_state_shares": {"O": 0.93, "Si": 0.02, "Hf": 0.02, "Dy": 0.02, "Ce": 0.01}, "lowest_empty_state_shares": {"O": 0.03, "Si": 0.0, "Hf": 0.0, "Dy": 0.0, "Ce": 0.97}, "threshold_shift_V": 0.19, "largest_force_left_eV_per_angstrom": 0.115, "dopants": {"Ce": {"effective_coordination_number": 4.89, "oxygen_bond_angstrom": 2.221, "share_of_its_oxygens_on_Si": 0.33, "share_of_its_oxygens_on_Hf": 0.61}, "Dy": {"effective_coordination_number": 5.75, "oxygen_bond_angstrom": 2.283, "share_of_its_oxygens_on_Si": 0.37, "share_of_its_oxygens_on_Hf": 0.58}}, "Si_O_Si_bridges": 42, "oxygens_on_one_Si": 12, "O_O_bonds": 0}, "structure_from_the_learned_potentials": {"cell_angstrom": [10.5, 10.5, 29.0], "elements": "O O O O Si O O Si O Si O Si O O O O O Si Si O O Si Si Si O Si O O O Si O O O Si Si O O O Si O Si O O Si O Si O O Si O O O O O Si O O O O O O Si O Si Si O O O Si O O Si O O Hf O O O O O Hf O Hf Hf O O O Hf Hf O Hf Hf O O Hf Hf O O O O O O O O O Hf O O Hf Hf O O O O O O O Hf O O O Hf Hf Hf O Hf Hf O O O Hf O O O Hf O O O Hf O Hf O Hf O O O O O O O Dy Dy O O Ce Ce O O Dy Ce Dy O O Ce O O", "tags": "1110101011001110101010100111111101010000011100000000000110011100111100011122121222121121222221111111221212212122121121211121112222122112211121221111111111111111111111", "positions_angstrom": [[2.598, 9.046, 12.286], [7.65, 8.234, 9.745], [9.72, 2.592, 12.026], [5.884, 2.443, 5.557], [0.635, 1.904, 11.615], [0.564, 1.267, 5.472], [7.125, 2.134, 12.49], [8.22, 1.629, 8.358], [8.722, 5.975, 9.452], [4.543, 4.983, 10.31], [4.979, 0.571, 7.323], [3.121, 4.092, 7.74], [5.636, 8.484, 11.816], [1.194, 9.459, 9.93], [0.638, 0.354, 12.072], [8.508, 2.124, 5.318], [7.906, 9.572, 12.022], [9.2, 8.319, 5.935], [1.698, 8.147, 9.105], [8.0, 7.351, 5.329], [5.609, 0.873, 9.931], [5.835, 0.018, 8.576], [7.234, 8.305, 11.362], [1.862, 1.843, 8.835], [3.276, 1.653, 5.689], [4.638, 7.641, 9.084], [8.3, 2.049, 9.918], [3.332, 4.851, 9.194], [0.173, 8.175, 11.933], [0.712, 6.714, 11.458], [7.815, 4.274, 11.398], [0.994, 6.848, 9.838], [7.012, 6.582, 7.606], [8.556, 5.678, 11.036], [3.934, 6.487, 6.227], [3.218, 8.021, 9.739], [9.583, 1.3, 7.554], [5.411, 6.386, 5.533], [4.66, 1.943, 6.507], [0.157, 7.94, 5.285], [6.974, 6.236, 6.004], [1.745, 2.707, 12.481], [3.22, 1.812, 9.693], [8.21, 2.645, 11.432], [1.915, 0.639, 7.743], [9.534, 1.0, 5.951], [1.792, 3.168, 7.872], [2.84, 7.321, 5.368], [8.152, 7.243, 8.566], [7.395, 0.229, 8.169], [2.162, 9.77, 5.482], [4.149, 7.168, 7.669], [7.429, 4.682, 5.686], [3.195, 5.057, 6.452], [1.643, 8.293, 5.865], [4.344, 1.546, 12.08], [5.346, 6.35, 9.79], [9.048, 9.944, 5.684], [7.467, 2.858, 7.599], [7.673, 6.768, 11.852], [5.202, 3.472, 10.349], [8.539, 4.58, 16.378], [4.41, 3.12, 7.596], [1.981, 0.748, 6.098], [4.571, 1.964, 10.55], [0.723, 1.942, 9.976], [5.462, 8.99, 8.83], [10.046, 5.587, 11.696], [7.337, 3.072, 5.991], [9.196, 7.953, 7.538], [1.437, 8.235, 7.462], [1.173, 9.424, 11.593], [0.433, 3.469, 19.944], [0.226, 8.562, 20.094], [2.203, 0.517, 23.287], [0.45, 6.916, 23.711], [2.306, 4.297, 18.138], [2.206, 9.764, 21.702], [7.159, 5.017, 15.606], [5.704, 9.771, 21.699], [9.202, 0.518, 23.285], [5.703, 7.244, 21.9], [9.47, 10.309, 19.744], [5.703, 0.521, 23.283], [7.542, 5.936, 19.378], [9.422, 10.436, 15.324], [5.703, 1.994, 21.893], [6.71, 2.138, 18.461], [7.454, 8.358, 22.183], [7.454, 4.476, 23.656], [5.702, 5.77, 23.288], [0.454, 3.103, 22.185], [3.954, 4.475, 23.659], [6.805, 0.988, 16.803], [7.926, 9.83, 16.392], [0.747, 10.338, 16.015], [9.47, 9.446, 17.982], [4.021, 8.793, 20.072], [3.536, 2.1, 16.949], [4.795, 6.122, 17.472], [0.453, 4.473, 23.656], [9.204, 7.239, 21.89], [3.8, 5.71, 20.123], [7.456, 6.918, 23.71], [7.686, 8.551, 19.982], [7.454, 3.108, 22.182], [2.203, 7.236, 21.896], [8.278, 3.393, 17.561], [3.952, 8.356, 22.186], [9.097, 4.407, 19.361], [7.453, 9.726, 23.658], [0.452, 9.723, 23.653], [5.791, 9.024, 17.694], [2.203, 1.986, 21.895], [10.361, 6.048, 19.615], [2.428, 10.009, 17.699], [3.951, 6.916, 23.715], [5.504, 5.444, 19.248], [9.204, 1.99, 21.895], [7.978, 7.775, 16.926], [7.588, 3.209, 20.075], [1.851, 5.448, 19.669], [3.952, 3.107, 22.184], [3.252, 1.857, 13.859], [5.362, 3.69, 18.412], [2.107, 9.179, 19.482], [2.202, 5.767, 23.288], [5.702, 4.522, 21.701], [3.952, 1.666, 23.711], [3.954, 9.725, 23.66], [5.866, 9.714, 19.524], [7.452, 1.668, 23.708], [9.2, 9.767, 21.7], [0.48, 1.542, 17.183], [2.524, 7.437, 16.572], [9.204, 4.516, 21.698], [0.453, 1.665, 23.714], [0.967, 8.35, 15.96], [8.915, 7.377, 18.65], [2.112, 7.283, 18.6], [9.203, 5.769, 23.282], [7.621, 0.598, 19.484], [0.454, 8.353, 22.182], [2.205, 4.515, 21.703], [3.972, 8.363, 15.614], [2.432, 5.789, 15.473], [4.606, 3.43, 14.428], [1.861, 6.204, 12.48], [4.428, 5.308, 11.889], [0.857, 0.51, 19.743], [6.046, 7.296, 15.997], [6.283, 0.095, 13.06], [2.066, 0.523, 14.78], [5.323, 6.423, 14.074], [1.845, 2.036, 18.477], [0.947, 4.561, 14.079], [9.274, 5.573, 17.484], [6.69, 9.28, 14.958], [6.108, 4.505, 13.384], [3.858, 4.106, 16.428], [4.535, 0.02, 16.526], [5.066, 0.926, 18.948], [4.727, 0.676, 14.494], [3.896, 7.443, 12.944], [2.104, 3.25, 15.022], [9.668, 4.302, 15.213]]}, "structure_after_r2SCAN": {"cell_angstrom": [10.5, 10.5, 29.0], "elements": "O O O O Si O O Si O Si O Si O O O O O Si Si O O Si Si Si O Si O O O Si O O O Si Si O O O Si O Si O O Si O Si O O Si O O O O O Si O O O O O O Si O Si Si O O O Si O O Si O O Hf O O O O O Hf O Hf Hf O O O Hf Hf O Hf Hf O O Hf Hf O O O O O O O O O Hf O O Hf Hf O O O O O O O Hf O O O Hf Hf Hf O Hf Hf O O O Hf O O O Hf O O O Hf O Hf O Hf O O O O O O O Dy Dy O O Ce Ce O O Dy Ce Dy O O Ce O O", "tags": "1110101011001110101010100111111101010000011100000000000110011100111100011122121222121121222221111111221212212122121121211121112222122112211121221111111111111111111111", "positions_angstrom": [[2.581, 9.145, 12.225], [7.638, 8.247, 9.701], [9.728, 2.67, 11.989], [5.884, 2.443, 5.557], [0.602, 1.929, 11.55], [0.564, 1.267, 5.472], [7.111, 2.21, 12.432], [8.22, 1.629, 8.358], [8.736, 5.981, 9.433], [4.535, 4.99, 10.242], [4.979, 0.571, 7.323], [3.121, 4.092, 7.74], [5.614, 8.52, 11.673], [1.197, 9.507, 9.884], [0.559, 0.39, 12.009], [8.508, 2.124, 5.318], [7.899, 9.625, 11.901], [9.2, 8.319, 5.935], [1.69, 8.182, 9.079], [8.0, 7.351, 5.329], [5.621, 0.877, 9.936], [5.835, 0.018, 8.576], [7.223, 8.338, 11.3], [1.862, 1.843, 8.835], [3.276, 1.653, 5.689], [4.626, 7.652, 9.084], [8.31, 2.056, 9.91], [3.304, 4.87, 9.171], [0.154, 8.227, 11.879], [0.686, 6.784, 11.366], [7.821, 4.312, 11.337], [0.927, 6.896, 9.756], [7.012, 6.582, 7.606], [8.552, 5.721, 11.011], [3.934, 6.487, 6.227], [3.196, 8.002, 9.742], [9.583, 1.3, 7.554], [5.411, 6.386, 5.533], [4.66, 1.943, 6.507], [0.157, 7.94, 5.285], [6.974, 6.236, 6.004], [1.752, 2.759, 12.33], [3.223, 1.824, 9.67], [8.221, 2.689, 11.395], [1.915, 0.639, 7.743], [9.534, 1.0, 5.951], [1.792, 3.168, 7.872], [2.84, 7.321, 5.368], [8.152, 7.243, 8.566], [7.395, 0.229, 8.169], [2.162, 9.77, 5.482], [4.149, 7.168, 7.669], [7.429, 4.682, 5.686], [3.195, 5.057, 6.452], [1.643, 8.293, 5.865], [4.365, 1.69, 11.995], [5.344, 6.362, 9.781], [9.048, 9.944, 5.684], [7.467, 2.858, 7.599], [7.658, 6.805, 11.813], [5.264, 3.509, 10.207], [8.529, 4.562, 15.951], [4.41, 3.12, 7.596], [1.981, 0.748, 6.098], [4.596, 2.03, 10.462], [0.691, 1.952, 9.926], [5.438, 9.001, 8.82], [10.041, 5.648, 11.672], [7.337, 3.072, 5.991], [9.196, 7.953, 7.538], [1.437, 8.235, 7.462], [1.152, 9.48, 11.539], [0.397, 3.38, 19.434], [0.186, 8.54, 19.539], [2.206, 0.488, 22.753], [0.453, 6.886, 23.177], [2.315, 4.31, 17.72], [2.209, 9.734, 21.168], [7.148, 5.031, 15.223], [5.706, 9.742, 21.165], [9.205, 0.489, 22.751], [5.706, 7.215, 21.366], [9.505, 10.326, 19.21], [5.706, 0.491, 22.749], [7.6, 5.94, 18.959], [9.268, 10.47, 14.811], [5.706, 1.965, 21.359], [6.683, 2.116, 17.97], [7.457, 8.328, 21.649], [7.456, 4.446, 23.122], [5.706, 5.741, 22.754], [0.457, 3.074, 21.651], [3.957, 4.445, 23.125], [6.733, 1.007, 16.305], [7.848, 9.828, 15.963], [0.531, 10.302, 15.596], [9.542, 9.497, 17.425], [4.023, 8.796, 19.547], [3.501, 2.068, 16.525], [4.94, 6.058, 17.16], [0.456, 4.444, 23.122], [9.206, 7.21, 21.356], [3.843, 5.777, 19.685], [7.459, 6.888, 23.176], [7.72, 8.564, 19.459], [7.457, 3.078, 21.648], [2.206, 7.207, 21.363], [8.239, 3.381, 17.099], [3.955, 8.326, 21.653], [9.12, 4.383, 18.892], [7.456, 9.696, 23.124], [0.454, 9.694, 23.119], [5.837, 9.001, 17.233], [2.206, 1.957, 21.361], [10.403, 6.01, 19.166], [2.376, 9.862, 17.158], [3.954, 6.887, 23.181], [5.592, 5.348, 18.955], [9.207, 1.96, 21.361], [8.029, 7.768, 16.504], [7.55, 3.226, 19.572], [1.904, 5.5, 19.214], [3.955, 3.077, 21.65], [3.211, 1.896, 13.735], [5.29, 3.627, 18.059], [2.102, 9.177, 18.998], [2.206, 5.737, 22.754], [5.705, 4.493, 21.167], [3.955, 1.637, 23.177], [3.957, 9.695, 23.126], [5.894, 9.697, 19.047], [7.455, 1.638, 23.174], [9.204, 9.738, 21.166], [0.27, 1.478, 16.806], [2.401, 7.565, 16.125], [9.207, 4.487, 21.165], [0.456, 1.635, 23.18], [0.831, 8.316, 15.38], [8.973, 7.364, 18.206], [2.094, 7.278, 18.135], [9.206, 5.74, 22.748], [7.637, 0.594, 18.95], [0.457, 8.323, 21.648], [2.208, 4.486, 21.17], [3.938, 8.337, 15.167], [2.446, 5.871, 15.112], [4.64, 3.414, 14.255], [1.886, 6.266, 12.304], [4.351, 5.235, 11.81], [0.911, 0.474, 19.252], [6.079, 7.266, 15.675], [6.221, 0.174, 12.811], [1.901, 0.591, 14.49], [5.28, 6.354, 13.861], [1.78, 2.068, 17.912], [0.972, 4.606, 13.794], [9.308, 5.545, 17.033], [6.612, 9.23, 14.574], [6.116, 4.47, 13.149], [3.933, 4.226, 16.118], [4.468, -0.026, 16.201], [5.052, 0.877, 18.462], [4.614, 0.598, 14.218], [3.886, 7.486, 12.812], [2.084, 3.336, 14.851], [9.619, 4.263, 14.775]]}, "notes_on_the_results": {"known_limit": "Where our DFT code holds a lanthanide's 4f shell in the core, it uses pslibrary's PAW files with an added f projector. That projector was set by agreement with VASP, so a repeat in VASP isn't wholly independent. "}, "run_times": ["melt and quench of 2 cells with the learned potential PET-MAD, 64 runs (166 atoms): 2,069 to 6,482 s each on 4 vCPUs (AMD EPYC, Intel Xeon).", "r²SCAN relaxation in our DFT code, 128 runs (166 atoms): 449 to 12,205 s each on 16 vCPUs (AMD EPYC, Intel Xeon).", "HSE06 single point in our DFT code, 3 runs (166 atoms): 586 to 864 s each on 16 vCPUs (AMD EPYC, Intel Xeon)."]}